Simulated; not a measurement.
{"formula": "Sr3Co2TaO9", "space_group": "C2", "property": "magnetic ordering temperature, exchange couplings and magnons", "method": {"name": "r²SCAN linear response, with a classical Monte Carlo", "program": "The DFT code and UppASD 6.0.2"}, "notes": ["These values belong to the calculated collinear order, which may well not be the real one, and another order would have others.", "The spins are turned slightly, with all the electrons free to relax, and the energy is mapped on E = −Σ J e·e over pairs of unit vectors, so a positive J favours parallel spins.", "The response leaves out the U with which the crystal was relaxed.", "The model leaves out anisotropy, which can hold a collinear order against a small gain.", "The Curie–Weiss temperature is much rougher than an ordering temperature, and can have the wrong sign where couplings compete.", "A coupling's neighbours are the number of such pairs that an atom of its first site has, on average.", "With the same couplings, quantum spins S would have mean-field and Curie–Weiss temperatures (S + 1)/S times as large as these classical ones.", "An element's sites are numbered as they come in the structure.", "The values leave out spin–orbit coupling.", "The remaining notes are on the crystal's structure and ground state.", "In our tests on oxides, the gap in r²SCAN with a U missed measured ones by 0.5 eV on average, and was about as often too wide as too narrow.", "r²SCAN+U can choose the wrong magnetic order, or give one to a crystal that really has none.", "With a U, an order of the d orbitals can distort a crystal far more than it really does."], "caution": "Some of these results are doubtful; see the notes after them.", "structure": {"cell": {"a": 9.61, "b": 5.558, "c": 6.805, "beta": 90.55}, "sites": [["Sr", "2a", 0, 0, 0], ["Sr", "4c", 0.1655, 0.5024, 0.3239], ["Co", "4c", 0.1665, 0.5038, 0.8384], ["Ta", "2b", 0, 0.0072, 0.5], ["O", "2a", 0, 0.4853, 0], ["O", "4c", 0.082, 0.7702, 0.6728], ["O", "4c", 0.0845, 0.2717, 0.6658], ["O", "4c", 0.1673, 0.0115, 0.3359], ["O", "4c", 0.2496, 0.2043, 0.9936]], "relaxed_in": "r²SCAN+U (U = 2.3 eV on Co)", "starting_structure": "a calculated one from the Alexandria database"}, "values": {"neel_temperature_K": null, "mean_field_temperature_K": null, "curie_weiss_temperature_K": 220, "model_keeps_the_order": false, "magnon_bandwidth_meV": null, "mean_spins_with_what_they_induce_μB": {"Co": 3.34}, "chief_couplings": [{"pair": "Co–Co", "distance_Å": 3.88, "neighbours": 2, "spins": "opposed", "J_meV": -2.2}, {"pair": "Co–Co", "distance_Å": 3.9, "neighbours": 1, "spins": "parallel", "J_meV": 75.2}, {"pair": "Co–Co", "distance_Å": 5.55, "neighbours": 2, "spins": "opposed", "J_meV": -6.1}, {"pair": "Co–Co", "distance_Å": 5.55, "neighbours": 4, "spins": "half opposed", "J_meV": -0.7}, {"pair": "Co–Co", "distance_Å": 5.58, "neighbours": 1, "spins": "parallel", "J_meV": -1.8}, {"pair": "Co–Co", "distance_Å": 5.63, "neighbours": 2, "spins": "opposed", "J_meV": 0.8}]}, "ground_state": {"method": "r²SCAN+U", "program": "dft", "energy_above_hull_meV_per_atom": 34, "magnetic_order": "antiferromagnetic"}, "notes_on_the_results": {"notes": ["In this calculation it is an insulator. The moments on O5 (0.26 μB) and O3 (0.11 μB) count as induced, and not as spins. Induced moments are by Hirshfeld's partitioning.", "All of one atom's couplings add up to: Co +92.5 meV. In such a sum each counts as positive where it favours this order. The model fades them out between 7 and 14 Å, and each sum is of the faded ones, though the chief couplings are given whole. In the model, parallel spins lie 18 meV per spin above this order, with the structure held.", "Cooled in UppASD, the model ends in another collinear order, 0.71 meV per spin below this order. That gain is 1.5% of the cooled state's energy. In that state the Co–Co pairs at 5.58 Å that are parallel in this order have a mean cosine of −1.00, and the Co–Co pairs at 7.93 Å that are parallel in this order have a mean cosine of −1.00.", "In a classical Monte Carlo (UppASD) the cooled state orders at 85 K, against 363 K in mean field. Since that state isn't the collinear order that was calculated, neither of its temperatures is given as a value.", "The response is on a k-mesh of 80 points, with a smearing of 0.05 eV.", "The remaining notes are on the crystal's structure and ground state.", "The crystal's relaxation began in space group P-3m1 with 15 atoms in the primitive cell, and didn't keep that symmetry."]}, "run_times": {"this_property": ["r²SCAN single point (30 atoms, 48 k-points, spin-polarised, light settings): 34 s on 16 vCPUs (Intel Xeon).", "r²SCAN single point with exchange couplings (30 atoms, 80 k-points, spin-polarised): 6.7 min on 16 vCPUs (Intel Xeon).", "UppASD, classical Heisenberg Monte Carlo temperature scan with the model's ground state (4 spins and 236 couplings per cell, supercells of some thousands of spins): 3.0 min on 2 vCPUs (AMD EPYC).", "Together these used 2.0 vCPU-hours."]}}